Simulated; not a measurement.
{"formula": "Ba2PtAu", "space_group": "Amm2", "property": "relaxed structure and formation energy", "method": {"name": "r²SCAN", "program": "our DFT code", "known_error": "On alloys and other crystals with few anions or none in our tests, it missed measured formation enthalpies by 0.05 eV per atom and volumes by 1.5% on average. Its competing phases and elements may have used any of our builds. Put on one zero, their energies agreed within 0.13 meV per atom in nine of ten, but about one magnetic run in fifty ended in another state."}, "notes": ["A learned potential took the relaxation's first steps, and DFT finished it. No distortion of lower symmetry was looked for, except any that an order of spins or orbitals brings, so the crystal may be unstable against one.", "The values with spin–orbit coupling rest on a further run, with no atom moved. All the others leave it out. In our tests on six compounds, our DFT code and VASP differed by 0.01 eV per atom on average in the coupling's effect on the formation energy.", "The hull is built from a list of measured and predicted phases of these elements, in the same method. Most of those were relaxed by a learned potential and then loosely by DFT, which in a few left the potential's cell as it was.", "In our tests the cohesive energies of 22 transition metals missed by 0.4 eV per atom on average, and a compound carries its elements' errors in proportion.", "The states at the Fermi level are averaged over about 0.1 eV.", "A label such as Ba1 counts that element's sites, in the structure's order.", "The formation energy is relative to bcc Ba, fcc Pt and fcc Au.", "The relaxed crystal is itself among the listed phases, one from the Materials Project."], "structure": {"cell": {"a": 4.755, "b": 4.439, "c": 11.942}, "sites": [["Ba", "2a", 0, 0, 0], ["Ba", "2b", 0.5, 0, 0.274], ["Pt", "2a", 0, 0, 0.7152], ["Au", "2b", 0.5, 0, 0.5622]], "relaxed_in": "r²SCAN", "before_relaxation": {"source": "a calculated one from the Materials Project", "space_group": "Amm2", "cell": {"a": 4.778, "b": 4.457, "c": 12.034}, "sites": [["Ba", "2a", 0, 0, 0], ["Ba", "2b", 0.5, 0, 0.2753], ["Pt", "2a", 0, 0, 0.7132], ["Au", "2b", 0.5, 0, 0.5643]]}}, "values": {"formation_energy_eV_per_atom": -0.827, "energy_above_hull_meV_per_atom": 14, "cohesive_energy_eV_per_atom": 4.12, "band_gap_eV": 0.0, "states_at_fermi_level_per_eV_per_atom": 0.54, "unenhanced_sommerfeld_coefficient_mJ_per_K2_per_mol_of_atoms": 1.28, "density_g_per_cm3": 8.78, "volume_Å3_per_atom": 31.51, "magnetic_order": "none", "formation_energy_with_spin_orbit_eV_per_atom": -0.788, "band_gap_with_spin_orbit_eV": 0.0, "states_at_fermi_level_with_spin_orbit_per_eV_per_atom": 0.56, "dimensions_of_bonding": 3, "is_polar": true, "nearest_neighbours_Å": {"Pt–Au": 3.0, "Ba–Pt": 3.33, "Ba–Au": 3.34}, "neighbours": {"Ba1": "4 Au at 3.34 Å, 3 Pt at 3.40 Å and 6 Ba (2 at 4.04 and 4 at 4.23 Å)", "Ba2": "4 Pt at 3.33 Å, 3 Au (2 at 3.36 and 1 at 3.44 Å) and 6 Ba (2 at 4.04 and 4 at 4.23 Å)", "Pt": "2 Au at 3.00 Å (105° apart) and 7 Ba (4 at 3.33 and 3 at 3.40 Å)", "Au": "2 Pt at 3.00 Å (105° apart) and 7 Ba (4 at 3.34, 2 at 3.36 and 1 at 3.44 Å)"}, "lowest_mixture_of_other_formulas": [{"formula": "BaAu", "space_group": "Pnma", "share_of_atoms": 0.5, "formation_energy_eV_per_atom": -0.789, "structure_is_from": "the Materials Project"}, {"formula": "BaPt", "space_group": "P6_3/mmc", "share_of_atoms": 0.5, "formation_energy_eV_per_atom": -0.893, "structure_is_from": "the Materials Project"}], "energy_above_that_mixture_meV_per_atom": 14}, "notes_on_the_results": {"notes": ["Another structure of this formula, one from the Materials Project in space group Pmc2_1, lies 5 meV per atom below the crystal, which counts as a tie, and has nearly the same volume.", "No lower state came from starting with parallel spins."]}, "run_times": {"relaxation_and_ground_state": ["Our DFT code, r²SCAN single point, 4 runs (4 atoms): from 9 s to 24 s (both of those: 270 k-points, spin-polarised, light settings) on 4 vCPUs (Intel Xeon), summing to 60 s.", "Our DFT code, r²SCAN relaxation, 2 runs (4 atoms): 32 s (320 k-points, 5 steps) and 49 s (1,600 k-points, 6 steps) on 4 vCPUs.", "Our DFT code, r²SCAN single point with band energies (4 atoms, 420 k-points, bands at 268 k-points): 19 s on 4 vCPUs (AMD EPYC 9R45).", "Our DFT code, r²SCAN single point with density of states (4 atoms, 1,296 k-points): 54 s on 4 vCPUs (Intel Xeon 6975P-C).", "Our DFT code, r²SCAN+SOC single point with density of states (4 atoms, 1,296 k-points): 42 s on 16 vCPUs (AMD EPYC).", "Together these used 25 vCPU-minutes."]}}